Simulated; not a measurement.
{"material": "Cu(111) on B-ended TiB₂(0001) (aluminium diboride structure)", "family": "metal films on borides", "design": {"metal": "Cu(111)", "substrate": "TiB2(0001):B"}, "interface": "Cu(111) on B-ended TiB₂(0001) (aluminium diboride structure)", "metal_structure": "fcc", "model": "A clean film on a clean face, at 0 K. It is strained to a common cell with at least six of its atoms to a layer, and never to a smaller one or a multiple of that, even where the two lattices match, so it usually meets the face at many different sites. The work of adhesion is the work to part them, or twice the metal's surface energy if that is less. The contact angle follows from it by the Young–Dupré equation.", "method": "r²SCAN+rVV10 with PAW at 450 eV, in the DFT code. The learned potential PET-MAD searched for the face's reconstruction and the film's placing, and DFT relaxed the lowest that it found, with the ceramic's lower half held and the film's outer layers rigid. There is no dipole correction. Each material's crystal and surface energy, and an insulator's band edges, were calculated once beforehand, and aren't among this design's timed runs.", "check_against_measurements": {"summary": "The work of adhesion was compared with published wetting, mostly read at second hand (Samsonov 1973, Passerone 2006 and 2007, and others). Nearly all is of liquid drops, whose works were divided by 0.78, the median ratio of the liquids' measured tensions to the calculated surface energies. On 18 pairs, changes were 1.21 J/m² off, against 1.36 for predicting none. All 18 were calculated to wet fully, though 13 were measured at over 90°, perhaps on oxidised faces. Each value is then twice the metal's surface energy, whatever the substrate. With one disputed pair, Cu on TiB₂, the method is no better than predicting no change. The height is unchecked. Those pairs are all on TiB₂, ZrB₂ and HfB₂, so the other borides are unchecked, as are films of Sb, Bi and compounds.", "properties": {"work of adhesion": {"bar": "missed, with an error in a change of 1.21 J/m² where at most 0.45 was allowed, and 55% of signs right where 80% were needed", "least_change_taken_as_resolved": "1.3 J/m²"}}}, "work_of_adhesion_J_per_m2": 3.71, "work_to_part_J_per_m2": 4.04, "work_to_part_before_sides_relax_J_per_m2": 4.21, "work_to_part_by_PET_MAD_J_per_m2": 3.19, "given_back_as_sides_relax_J_per_m2": {"film": 0.06, "ceramic": 0.12}, "contact_angle_degrees": 0, "metal_surface_energy_J_per_m2": 1.85, "ceramic_surface_energy_mean_of_both_faces_J_per_m2": 4.68, "first_layer_above_highest_ceramic_atom_angstrom": 1.82, "first_layer_to_nearest_ceramic_atom": {"Cu–Ti": {"least_angstrom": 3.27, "mean_angstrom": 3.65, "film_atoms": 13, "film_atoms_near_the_least": 4, "near_means_within_angstrom": 0.35}, "Cu–B": {"least_angstrom": 2.05, "mean_angstrom": 2.12, "film_atoms": 13, "film_atoms_near_the_least": 13, "near_means_within_angstrom": 0.35}}, "in_the_top_angstrom_of_a_cell_of_the_bare_face": "2 B", "area_angstrom2": 71.2, "film_principal_strains": [-0.0012, -0.0012], "angle_as_laid_between_film_shortest_in_plane_bond_and_face_shortest_repeat_degrees": 13.9, "k_mesh": [3, 3, 1], "structure_relaxed_by_PET_MAD": {"cell_angstrom": [[9.068, 0.0, 0.0], [-4.534, 7.853, 0.0], [0.0, 0.0, 27.078]], "elements": ["Ti", "Ti", "Ti", "Ti", "Ti", "Ti", "Ti", "Ti", "Ti", "B", "B", "B", "B", "B", "B", "B", "B", "B", "B", "B", "B", "B", "B", "B", "B", "B", "B", "Ti", "Ti", "Ti", "Ti", "Ti", "Ti", "Ti", "Ti", "Ti", "B", "B", "B", "B", "B", "B", "B", "B", "B", "B", "B", "B", "B", "B", "B", "B", "B", "B", "Ti", "Ti", "Ti", "Ti", "Ti", "Ti", "Ti", "Ti", "Ti", "B", "B", "B", "B", "B", "B", "B", "B", "B", "B", "B", "B", "B", "B", "B", "B", "B", "B", "Cu", "Cu", "Cu", "Cu", "Cu", "Cu", "Cu", "Cu", "Cu", "Cu", "Cu", "Cu", "Cu", "Cu", "Cu", "Cu", "Cu", "Cu", "Cu", "Cu", "Cu", "Cu", "Cu", "Cu", "Cu", "Cu", "Cu", "Cu", "Cu", "Cu", "Cu", "Cu", "Cu", "Cu", "Cu", "Cu", "Cu", "Cu", "Cu", "Cu", "Cu", "Cu", "Cu", "Cu", "Cu", "Cu", "Cu", "Cu", "Cu", "Cu", "Cu", "Cu"], "positions_angstrom": [[0.0, 0.0, 5.5], [-1.511, 2.618, 5.5], [-3.022, 5.235, 5.5], [3.023, 0.0, 5.5], [1.512, 2.618, 5.5], [0.0, 5.235, 5.5], [6.045, 0.0, 5.5], [4.534, 2.618, 5.5], [3.023, 5.235, 5.5], [0.0, 1.745, 7.03], [-1.511, 4.363, 7.03], [-3.022, 6.98, 7.03], [3.023, 1.745, 7.03], [1.511, 4.363, 7.03], [0.0, 6.98, 7.03], [6.045, 1.745, 7.03], [4.534, 4.363, 7.03], [3.023, 6.98, 7.03], [1.511, 0.873, 7.03], [0.0, 3.49, 7.03], [-1.511, 6.108, 7.03], [4.534, 0.873, 7.03], [3.023, 3.49, 7.03], [1.511, 6.108, 7.03], [7.556, 0.873, 7.03], [6.045, 3.49, 7.03], [4.534, 6.108, 7.03], [0.0, 0.0, 8.648], [-1.511, 2.618, 8.648], [-3.022, 5.235, 8.648], [3.022, 0.0, 8.648], [1.511, 2.618, 8.648], [0.0, 5.235, 8.648], [6.045, 0.0, 8.648], [4.534, 2.618, 8.648], [3.022, 5.235, 8.648], [-0.001, 1.745, 10.26], [-1.511, 4.361, 10.25], [-3.022, 6.982, 10.255], [3.023, 1.745, 10.264], [1.515, 4.362, 10.26], [0.003, 6.979, 10.255], [6.045, 1.742, 10.26], [4.535, 4.362, 10.26], [3.025, 6.981, 10.259], [1.511, 0.873, 10.256], [-0.001, 3.491, 10.259], [-1.51, 6.108, 10.265], [4.536, 0.87, 10.255], [3.024, 3.491, 10.248], [1.514, 6.107, 10.259], [7.556, 0.872, 10.259], [6.046, 3.49, 10.258], [4.536, 6.111, 10.259], [0.002, 0.013, 11.902], [-1.524, 2.614, 11.89], [-3.02, 5.24, 11.876], [3.025, 0.001, 11.876], [1.506, 2.623, 11.875], [0.007, 5.232, 11.875], [6.05, -0.013, 11.902], [4.535, 2.612, 11.875], [3.038, 5.238, 11.886], [-0.016, 1.772, 13.468], [-1.522, 4.363, 13.364], [-3.003, 7.006, 13.411], [3.029, 1.753, 13.52], [1.527, 4.338, 13.467], [0.01, 6.955, 13.417], [6.009, 1.727, 13.466], [4.536, 4.366, 13.48], [3.051, 6.972, 13.462], [1.507, 0.897, 13.429], [-0.016, 3.513, 13.466], [-1.51, 6.099, 13.53], [4.52, 0.841, 13.417], [3.034, 3.487, 13.354], [1.532, 6.08, 13.471], [7.538, 0.874, 13.464], [6.04, 3.482, 13.471], [4.577, 6.12, 13.463], [2.523, 9.992, 15.313], [4.967, 10.592, 15.43], [3.229, 12.403, 15.429], [1.514, 14.221, 15.416], [4.314, 8.168, 15.178], [7.425, 11.185, 15.422], [5.688, 12.984, 15.439], [3.937, 14.794, 15.445], [6.73, 8.791, 15.446], [0.792, 11.797, 15.468], [8.132, 13.601, 15.342], [10.884, 7.557, 15.189], [9.154, 9.371, 15.411], [2.889, 8.565, 17.376], [5.311, 9.161, 17.447], [3.566, 10.978, 17.458], [1.837, 12.814, 17.486], [0.091, 14.629, 17.425], [7.778, 9.782, 17.473], [6.019, 11.582, 17.474], [4.285, 13.395, 17.486], [7.081, 7.368, 17.481], [10.216, 10.38, 17.463], [8.454, 12.216, 17.465], [6.727, 14.024, 17.431], [9.538, 7.962, 17.443], [3.234, 7.168, 19.522], [5.675, 7.772, 19.522], [3.931, 9.585, 19.522], [2.187, 11.397, 19.522], [0.443, 13.209, 19.522], [8.116, 8.376, 19.522], [6.372, 10.189, 19.522], [4.628, 12.001, 19.522], [2.885, 13.813, 19.522], [10.557, 8.981, 19.522], [8.814, 10.793, 19.522], [7.07, 12.605, 19.522], [5.326, 14.417, 19.522], [2.536, 9.987, 21.578], [4.977, 10.591, 21.578], [3.234, 12.404, 21.578], [1.49, 14.216, 21.578], [4.28, 8.175, 21.578], [7.418, 11.195, 21.578], [5.675, 13.008, 21.578], [3.931, 14.82, 21.578], [6.721, 8.779, 21.578], [0.792, 11.8, 21.578], [8.116, 13.612, 21.578], [10.906, 7.571, 21.578], [9.162, 9.383, 21.578]]}, "structure_relaxed_by_DFT": {"cell_angstrom": [[9.068, 0.0, 0.0], [-4.534, 7.853, 0.0], [0.0, 0.0, 27.078]], "elements": ["Ti", "Ti", "Ti", "Ti", "Ti", "Ti", "Ti", "Ti", "Ti", "B", "B", "B", "B", "B", "B", "B", "B", "B", "B", "B", "B", "B", "B", "B", "B", "B", "B", "Ti", "Ti", "Ti", "Ti", "Ti", "Ti", "Ti", "Ti", "Ti", "B", "B", "B", "B", "B", "B", "B", "B", "B", "B", "B", "B", "B", "B", "B", "B", "B", "B", "Ti", "Ti", "Ti", "Ti", "Ti", "Ti", "Ti", "Ti", "Ti", "B", "B", "B", "B", "B", "B", "B", "B", "B", "B", "B", "B", "B", "B", "B", "B", "B", "B", "Cu", "Cu", "Cu", "Cu", "Cu", "Cu", "Cu", "Cu", "Cu", "Cu", "Cu", "Cu", "Cu", "Cu", "Cu", "Cu", "Cu", "Cu", "Cu", "Cu", "Cu", "Cu", "Cu", "Cu", "Cu", "Cu", "Cu", "Cu", "Cu", "Cu", "Cu", "Cu", "Cu", "Cu", "Cu", "Cu", "Cu", "Cu", "Cu", "Cu", "Cu", "Cu", "Cu", "Cu", "Cu", "Cu", "Cu", "Cu", "Cu", "Cu", "Cu", "Cu"], "positions_angstrom": [[0.0, 0.0, 5.5], [-1.511, 2.618, 5.5], [-3.022, 5.235, 5.5], [3.023, 0.0, 5.5], [1.512, 2.618, 5.5], [0.0, 5.235, 5.5], [6.045, 0.0, 5.5], [4.534, 2.618, 5.5], [3.023, 5.235, 5.5], [0.0, 1.745, 7.03], [-1.511, 4.363, 7.03], [-3.022, 6.98, 7.03], [3.023, 1.745, 7.03], [1.511, 4.363, 7.03], [0.0, 6.98, 7.03], [6.045, 1.745, 7.03], [4.534, 4.363, 7.03], [3.023, 6.98, 7.03], [1.511, 0.873, 7.03], [0.0, 3.49, 7.03], [-1.511, 6.108, 7.03], [4.534, 0.873, 7.03], [3.023, 3.49, 7.03], [1.511, 6.108, 7.03], [7.556, 0.873, 7.03], [6.045, 3.49, 7.03], [4.534, 6.108, 7.03], [0.0, 0.0, 8.648], [-1.511, 2.618, 8.648], [-3.022, 5.235, 8.648], [3.022, 0.0, 8.648], [1.511, 2.618, 8.648], [0.0, 5.235, 8.648], [6.045, 0.0, 8.648], [4.534, 2.618, 8.648], [3.022, 5.235, 8.648], [-0.001, 1.745, 10.25], [-1.512, 4.362, 10.251], [-3.023, 6.982, 10.251], [3.022, 1.745, 10.249], [1.512, 4.362, 10.25], [0.001, 6.98, 10.252], [6.043, 1.744, 10.25], [4.533, 4.362, 10.25], [3.023, 6.98, 10.251], [1.51, 0.873, 10.251], [-0.002, 3.491, 10.25], [-1.511, 6.107, 10.25], [4.533, 0.87, 10.251], [3.022, 3.49, 10.25], [1.511, 6.107, 10.25], [7.555, 0.872, 10.251], [6.045, 3.49, 10.25], [4.535, 6.108, 10.251], [-0.003, 0.01, 11.863], [-1.524, 2.614, 11.859], [-3.022, 5.24, 11.854], [3.022, 0.0, 11.854], [1.506, 2.619, 11.853], [0.002, 5.232, 11.854], [6.048, -0.011, 11.863], [4.531, 2.613, 11.854], [3.032, 5.238, 11.857], [-0.02, 1.769, 13.434], [-1.526, 4.362, 13.361], [-3.009, 7.007, 13.392], [3.023, 1.754, 13.495], [1.524, 4.344, 13.442], [0.011, 6.958, 13.403], [6.011, 1.727, 13.43], [4.534, 4.367, 13.455], [3.046, 6.973, 13.429], [1.499, 0.896, 13.414], [-0.019, 3.509, 13.438], [-1.511, 6.102, 13.506], [4.519, 0.844, 13.395], [3.031, 3.491, 13.349], [1.53, 6.087, 13.439], [7.537, 0.875, 13.429], [6.037, 3.482, 13.448], [4.567, 6.121, 13.428], [2.517, 10.006, 15.246], [4.958, 10.596, 15.375], [3.23, 12.406, 15.396], [1.517, 14.223, 15.368], [4.321, 8.166, 15.109], [7.418, 11.188, 15.391], [5.69, 12.987, 15.388], [3.934, 14.794, 15.405], [6.732, 8.792, 15.404], [0.789, 11.805, 15.423], [8.134, 13.597, 15.283], [10.87, 7.564, 15.126], [9.148, 9.376, 15.36], [2.892, 8.568, 17.307], [5.311, 9.164, 17.388], [3.568, 10.982, 17.407], [1.838, 12.814, 17.434], [0.091, 14.627, 17.367], [7.779, 9.785, 17.416], [6.017, 11.585, 17.417], [4.287, 13.398, 17.434], [7.077, 7.369, 17.429], [10.22, 10.382, 17.403], [8.454, 12.216, 17.409], [6.726, 14.03, 17.371], [9.534, 7.967, 17.389], [3.235, 7.165, 19.456], [5.677, 7.769, 19.456], [3.933, 9.581, 19.456], [2.189, 11.393, 19.456], [0.445, 13.205, 19.456], [8.118, 8.373, 19.456], [6.374, 10.185, 19.456], [4.63, 11.997, 19.456], [2.887, 13.809, 19.456], [10.559, 8.977, 19.456], [8.816, 10.789, 19.456], [7.072, 12.601, 19.456], [5.328, 14.413, 19.456], [2.538, 9.984, 21.512], [4.979, 10.588, 21.512], [3.235, 12.4, 21.512], [1.492, 14.212, 21.512], [4.282, 8.171, 21.512], [7.42, 11.192, 21.512], [5.677, 13.004, 21.512], [3.933, 14.816, 21.512], [6.723, 8.775, 21.512], [0.794, 11.796, 21.512], [8.118, 13.608, 21.512], [10.908, 7.567, 21.512], [9.164, 9.38, 21.512]]}, "work_of_adhesion_is_capped": "The calculated work to part is larger than the metal's own work of cohesion, so the work of adhesion is the latter. The work to part is the interface's, and a margin of under about 0.1 J/m² doesn't settle which would break first.", "run_times": ["search of a film's placings with PET-MAD (133 atoms): 80 s on 16 vCPUs (AMD EPYC).", "r²SCAN+rVV10 relaxation of a slab, 5 runs (52 to 133 atoms): 31 to 253 s each on 16 vCPUs (AMD EPYC, Intel Xeon)."]}